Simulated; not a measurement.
{"formula": "In2ThBr6", "space_group": "C2/c", "property": "Seebeck coefficient against doping and temperature", "of": {"carriers": "electrons"}, "method": {"name": "Boltzmann equation at a constant relaxation time, on r²SCAN's bands with spin–orbit coupling and without rVV10", "program": "The DFT code and BoltzTraP2 26.3.1", "known_error": "In our only tests with gaps over 1 eV in r²SCAN, on three oxides and TiCoSb, whose gaps reach 2.2 eV, it fell short of all 14 measured coefficients, typically by a third. Our checks add no k-points between the lines that a note describes, so a value can occasionally be off by several times what they show, above all where many bands cross near an edge, as in a supercell."}, "notes": ["Each mass is that of one parabolic band with as many electrons and the same conductivity or Seebeck coefficient.", "While one sign of carrier conducts, the coefficient depends on how the relaxation time changes with energy, and not on its length. The second set of values has scattering in proportion to the density of states, which in doped crystals missed measurements by more, nearly always falling short, and sometimes had the wrong sign.", "The highest power factor is sought among the dopings of 10¹⁷ to 10²¹ per cm³ that give the coefficient the carriers' own sign, and leave the Fermi level within 0.5 eV of the gap.", "Doping only moves the Fermi level in the static crystal's bands, which is crude at 10²¹ per cm³. Phonon drag and polarons are left out, and whether the crystal can be so doped or so heated isn't calculated.", "The remaining notes are on the crystal's structure and ground state.", "The gap of a halide in r²SCAN+rVV10 is typically 25 to 35% too narrow, by our tests."], "caution": "Some of these results are doubtful; see the notes after them.", "structure": {"cell": {"a": 8.81, "b": 14.362, "c": 9.014, "beta": 92.97}, "sites": [["In", "8f", 0.0038, 0.1522, 0.0067], ["Th", "4e", 0, 0.441, 0.25], ["Br", "8f", 0.037, 0.3832, 0.9437], ["Br", "8f", 0.1931, 0.0077, 0.2753], ["Br", "8f", 0.2023, 0.2745, 0.2858]], "relaxed_in": "r²SCAN+rVV10", "starting_structure": "a calculated one from the Materials Project"}, "values": {"net_doping_per_cm3": [1e+18, 1e+19, 1e+20, 1e+21], "seebeck_coefficient_microvolt_per_K": {"300 K": [-653, -456, -262, -83], "600 K": [-721, -523, -325, -127], "900 K": [-762, -564, -366, -168]}, "seebeck_coefficient_with_scattering_by_density_of_states_microvolt_per_K": {"300 K": [-569, -372, -183, -56], "600 K": [-676, -477, -281, -96], "900 K": [-728, -530, -332, -138]}, "seebeck_coefficient_by_axis_microvolt_per_K": {"best conducting": {"300 K": [-674, -476, -282, -95], "600 K": [-729, -530, -332, -129], "900 K": [-761, -563, -364, -164]}, "second": {"300 K": [-610, -412, -215, -5], "600 K": [-677, -479, -280, -83], "900 K": [-734, -536, -338, -147]}, "third": {"300 K": [-590, -393, -201, -83], "600 K": [-747, -549, -356, -200], "900 K": [-833, -635, -438, -255]}}, "conductivity_over_relaxation_time_1e18_per_ohm_m_s": {"300 K": [0.0058, 0.058, 0.54, 3.6], "600 K": [0.0031, 0.031, 0.3, 2.3], "900 K": [0.0019, 0.019, 0.19, 1.5]}, "conductivity_over_relaxation_time_by_axis_1e18_per_ohm_m_s": {"best conducting": {"300 K": [0.012, 0.12, 1.2, 9.1], "600 K": [0.0073, 0.072, 0.71, 5.8], "900 K": [0.0045, 0.045, 0.44, 3.7]}, "second": {"300 K": [0.0041, 0.041, 0.37, 1.5], "600 K": [0.0015, 0.015, 0.14, 0.85], "900 K": [0.00078, 0.0077, 0.075, 0.56]}, "third": {"300 K": [0.0011, 0.011, 0.091, 0.33], "600 K": [0.00049, 0.0048, 0.047, 0.37], "900 K": [0.00038, 0.0038, 0.037, 0.35]}}, "fermi_level_above_the_conduction_band_bottom_eV": {"300 K": [-0.14, -0.08, -0.01, 0.07], "600 K": [-0.34, -0.22, -0.1, 0.03], "900 K": [-0.57, -0.39, -0.21, -0.02]}, "conductivity_mass_in_electron_masses": {"300 K": [4.8, 4.9, 5.2, 7.7], "600 K": [9.1, 9.2, 9.4, 12], "900 K": [15, 15, 15, 18]}, "seebeck_mass_in_electron_masses": {"300 K": [3.5, 3.5, 3.5, 2.9], "600 K": [2.9, 2.9, 2.9, 2.4], "900 K": [2.7, 2.7, 2.6, 2.4]}, "highest_power_factor_over_relaxation_time_1e10_W_per_m_K2_s": {"300 K": 4.5, "600 K": 4.7, "900 K": 4.5}, "doping_at_that_power_factor_per_cm3": {"300 K": 3e+20, "600 K": 4e+20, "900 K": 7e+20}, "seebeck_coefficient_at_that_power_factor_microvolt_per_K": {"300 K": -181, "600 K": -196, "900 K": -198}, "gap_of_these_bands_eV": 2.89}, "ground_state": {"method": "r²SCAN+rVV10", "program": "dft", "energy_above_hull_meV_per_atom": 0, "magnetic_order": "none"}, "notes_on_the_results": {"notes": ["The bands have a gap of 2.89 eV, against a gap of 2.93 eV without spin–orbit coupling. r²SCAN puts empty f bands too low and filled ones too high, so these results would be unreliable if the narrow f bands of Th lay near a band edge, which this calculation doesn't tell.", "Within 0.3 eV of their bottom, the conduction bands have minima at the zone-boundary point k = (0, 1, 0) (one valley), at a point near k = (0.67, 0, 0.04) (2 valleys, 0.17 eV higher), at the zone-boundary point k = (0.5, 0.5, −0.5) (one valley, 0.17 eV higher), at a point near k = (0.62, 0, 0.1) (2 valleys, 0.22 eV higher) and further off at other points. Here k is in the reciprocal axes of the conventional cell. Valleys with a barrier of under 15 meV between them count as one. Where two bands cross, the interpolation can make the crossing look like a valley.", "The sums count the calculated bands' states within 1.2 eV of the band edges, with BoltzTraP2's limit on the Fermi function's argument (fd._FD_XMAX) set to 60. For the second set, our script finds the mean squared velocity at each energy in bins of 0.005 meV, on up to eight randomly shifted k-meshes.", "BoltzTraP2 interpolated the bands from 330 k-points that symmetry leaves distinct, and misses further points near the edges by about 1 meV. The crystal's lattice planes lie up to 9.0 Å apart, so each k-point near a band edge was put on a line of 12 across the zone, at right angles to those planes. As a check, the sums were repeated with lines of half as many, and with a Fourier series that is smoother from one line to the next, each time with other random shifts. That changes the given tables of Seebeck coefficients and conductivities by 4% or less, with a coefficient's size taken as at least 86 μV/K and at most 500.", "The values without an axis are for grains of all orientations side by side. In so low a symmetry the axes are the conductivity's principal ones, which are found anew at each doping and temperature. It can conduct under 5% as well along the third as it does at best, so the coefficient there is of little use.", "The remaining notes are on the crystal's structure and ground state.", "Learned potentials relaxed some other structures of this formula and put them higher, and DFT didn't calculate them, so one may still be lower."]}, "run_times": {"this_property": ["r²SCAN single point (18 atoms, 16 k-points): 14 s on 4 vCPUs (AMD EPYC).", "r²SCAN single point (18 atoms, 72 k-points): 13 s on 16 vCPUs (AMD EPYC).", "r²SCAN single point with band energies, 2 runs (18 atoms, 16 k-points): 9 s (bands at 33 k-points) and 15 s (bands at 60 k-points) on 16 vCPUs (AMD EPYC).", "r²SCAN+SOC single point with band energies, 2 runs (18 atoms, 16 k-points): 31 s (bands at 24 k-points) and 82 s (bands at 116 k-points) on 16 vCPUs (AMD EPYC).", "r²SCAN+SOC single point with band energies, 2 runs (18 atoms, 16 k-points, bands at 114 k-points): 2.2 to 3.3 min each on 16 vCPUs (Intel Xeon).", "BoltzTraP2, band interpolation and Boltzmann transport, 3 runs (18 atoms, 28 bands): from 18 s (168 irreducible k-points) to 23 s (330 irreducible k-points) on 4 vCPUs (AMD EPYC), summing to 59 s.", "BoltzTraP2, band interpolation and search for valleys (18 atoms, 28 bands, 108 irreducible k-points): 2 s on 4 vCPUs (AMD EPYC).", "Together these used 2.2 vCPU-hours."]}}